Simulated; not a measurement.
{"formula": "Sc5Sn2As", "space_group": "I4/mcm", "property": "electric field gradients and quadrupole couplings", "method": {"name": "r²SCAN", "program": "dft", "known_error": "In our tests on 74 crystals, none a known magnet or with a U, 83 quadrupole couplings lay typically 10% from the measured ones, but small ones can be far off, and in four salts with nearly degenerate d orbitals Fe's Mössbauer splittings were mostly 1.6 to 3 times too large."}, "notes": ["The gradients are for atoms at rest. Vzz is the tensor's principal value of largest size. A coupling is the size of eQVzz/h, for the isotope's tabulated quadrupole moment Q (Stone, IAEA, INDC(NDS)-0833, 2021). A site's number counts its element's sites in the structure's order.", "Spin–orbit coupling is left out, which can move the gradients at and beside Sn. In our tests it moved some heavy elements' by next to nothing, and Bi's in Bi₂Se₃ by over half.", "The gradients are those of the magnetic state, whose order, uneven filling of the orbitals or slight distortion can give a site a gradient or an asymmetry that the structure's symmetry forbids. Where it makes a site's atoms differ, the largest is given. An NQR line leaves out the hyperfine field of that order, which would split it.", "The remaining notes are on the crystal's structure and ground state.", "r²SCAN can give a metal moments that are too large, or that the real one lacks, and can choose the wrong order."], "caution": "Some of these results are doubtful; see the notes after them.", "structure": {"cell": {"a": 7.489, "c": 12.755}, "sites": [["Sc", "4c", 0, 0, 0], ["Sc", "16l", 0.1594, 0.6594, 0.1561], ["Sn", "8h", 0.358, 0.858, 0], ["As", "4a", 0, 0, 0.25]], "relaxed_in": "r²SCAN", "starting_structure": "a guess, made by putting other elements into a known structure and scaling its cell"}, "values": {"sites": {"Sc1": {"Vzz_1e21_V_per_m2": 6.84, "asymmetry": 0.0, "isotope": "45Sc", "quadrupole_coupling_size_MHz": 36.4, "highest_NQR_line_MHz": 7.8}, "Sc2": {"Vzz_1e21_V_per_m2": 1.77, "asymmetry": 0.72, "isotope": "45Sc", "quadrupole_coupling_size_MHz": 9.44, "highest_NQR_line_MHz": 1.91}, "Sn": {"Vzz_1e21_V_per_m2": 11.0, "asymmetry": 0.81}, "As": {"Vzz_1e21_V_per_m2": 0.37, "asymmetry": 0.0, "Vzz_axis": "along c (towards a neighbouring Sc)", "isotope": "75As", "quadrupole_coupling_size_MHz": 2.79, "highest_NQR_line_MHz": 1.39}}}, "ground_state": {"method": "r²SCAN", "program": "dft", "energy_above_hull_meV_per_atom": 182, "magnetic_order": "ferromagnetic", "kind_of_order_is_decided_in_this_method": false}, "notes_on_the_results": {"notes": ["By Löwdin's projections, As's p orbital along the axis of Vzz holds 1.39 electrons, and the two across it 1.38 each on average. These counts move charge from anions to cations, so they compare only between sites with like neighbours, and to about 0.03 electron. In our tests an imbalance of under 0.2 electron followed the gradient poorly.", "At Sc1, Sc2 and Sn, a coarser mesh of k-points may change the gradient by up to a quarter, or by 0.04 × 10²¹ V/m² where it is small.", "Where the asymmetry is near 1, Vzz's sign and axis say little.", "The remaining notes are on the crystal's structure and ground state.", "The magnetic order is undecided, since the lowest states are too close to rank with confidence."]}, "run_times": {"this_property": ["r²SCAN single point with electric field gradients, 2 runs (16 atoms, spin-polarised): 28 s (245 k-points) and 50 s (600 k-points) on 16 vCPUs.", "r²SCAN single point (16 atoms, 256 k-points, spin-polarised): 47 s on 16 vCPUs (Intel Xeon).", "Together these used 33 vCPU-minutes."]}}